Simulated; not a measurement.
{"material": "amorphous SiO₂/largely crystalline HfO₂ with an oxide layer of 50% Ge and 50% La, at 3.6×10¹⁴ cations/cm²", "family": "thinner and thicker dipole layers between amorphous silica and largely crystalline hafnia", "design": {"dopant": "La", "codopant": "Ge", "share": 50, "cations": 4}, "added_cations_1e14_per_cm2": {"Ge": 1.81, "La": 1.81}, "method": "Learned potentials made this structure. NEP89 quenched the two films, and PET-MAD relaxed them, and then, with every mass set to 25 u, melted the middle of the stack at 5000 K, held it at 3200 K for 4.5 ps, cooled it to 1400 K in 9 ps and then to 100 K, and relaxed it. r²SCAN at 500 eV (PAW, Γ point, dipole correction) then relaxed it for up to 12 steps, towards 0.12 eV/Å. Atoms tagged 0 stayed where the potentials put them, and those tagged 2 moved as one body. The undoped stacks' and crystalline oxides' values were calculated beforehand in the DFT code, with the same PAW files. A threshold shift is the vacuum step of a blank, which is the same stack with a layer of HfO₂, less this stack's. The blank's layer has as many cations as this one. What HSE06 adds to the blank is taken from a blank with eight. No cell was tested for whether bonds still join the silica to the hafnia.", "check_against_measurements": "At this dose the method failed its check. With La, Al and Y, mean shifts from the blank were 0.165 V off, where predicting no shift gives 0.166, though the three came out in the measured order. From the stack with no layer, which wasn't the check's zero, they were 0.05 V off. The measured values were interpolated or scaled from other doses, and the other elements and quantities are unchecked at this one. No measured shift was compared for Ge. Measured with La alone, in other stacks: −55 mV for each 10¹⁴/cm² (Suarez-Segovia et al., IEEE Electron Device Letters), and −0.35 V from a cap of unknown dose (Sato et al., VLSI Symposium 2008).", "limits": "There is no silicon channel, gate metal or fixed charge, and the layer was put at the interface by hand. The potentials have no explicit long-range electrostatics. PET-MAD's energies favour large dipoles more than r²SCAN's do, so it probably exaggerates differences between layers. The slab's free faces can set its gap. The melt's height is fixed by an assumed volume for each oxide, which the added thickness mostly repeats.", "note": "This is one small glass. Its step scatters from glass to glass by 0.6 to 1.2 V, depending on the layer, so only the mean of many is a prediction. A state's shares are as the DFT code divides it among the atoms, and another division would give other shares.", "zero_of_the_shifts": "The blank only adds HfO₂ to HfO₂, which should shift nothing, yet its vacuum step lies 0.21 ± 0.05 V from that of the stack with no layer, for an unknown cause. So the zero of these shifts is unsure by about that much, and those from the blank were mostly more negative than the measured ones.", "threshold_shift_of_all_cells_V": {"mean": -0.225, "standard_error": 0.069, "cells": 127, "mean_from_the_stack_with_no_layer": -0.007}, "r2SCAN": {"vacuum_step_hafnia_less_silica_eV": -1.189, "slab_gap_eV": 4.264, "highest_filled_state_shares": {"Si": 0.01, "O": 0.95, "Hf": 0.01, "La": 0.01, "Ge": 0.02}, "lowest_empty_state_shares": {"Si": 0.0, "O": 0.4, "Hf": 0.6, "La": 0.0, "Ge": 0.0}, "threshold_shift_V": 0.5, "largest_force_left_eV_per_angstrom": 0.095, "dopants": {"Ge": {"effective_coordination_number": 3.87, "oxygen_bond_angstrom": 1.754, "share_of_its_oxygens_on_Si": 0.5, "share_of_its_oxygens_on_Hf": 0.25}, "La": {"effective_coordination_number": 5.5, "oxygen_bond_angstrom": 2.416, "share_of_its_oxygens_on_Si": 0.18, "share_of_its_oxygens_on_Hf": 0.73}}, "Si_O_Si_bridges": 43, "oxygens_on_one_Si": 10, "O_O_bonds": 0}, "structure_from_the_learned_potentials": {"cell_angstrom": [10.5, 10.5, 28.0], "elements": "Si O O O O O O O O O Si O Si O O Si Si Si O O O O Si O O O O O Si O O Si O O O Si Si O O O O O O O O Si O Si O O Si Si Si O Si Si Si Si O O Si O O Si O O O Si O O Si O O O Hf Hf Hf O O Hf Hf O O O O Hf O O O Hf O O Hf O O O Hf O O Hf Hf Hf O Hf O O O O Hf O Hf O O O Hf Hf O O O O Hf O Hf O Hf O O O O Hf O O O O O O O Hf O O O O Hf Hf O La Ge O O O Ge O O La O", "tags": "10111111100010110000100100100100111111000100100010111111100011001100011121121111111122221112121212122121122122222111212221212212122211211121122211111111111", "positions_angstrom": [[2.388, 2.889, 11.709], [1.604, 3.578, 8.668], [8.95, 1.573, 9.931], [9.122, 3.912, 13.839], [3.588, 5.728, 14.051], [7.859, 9.678, 9.789], [3.38, 10.201, 14.286], [5.946, 4.243, 13.765], [4.073, 8.289, 10.235], [5.848, 6.997, 9.031], [1.526, 3.075, 7.135], [8.261, 9.441, 5.404], [10.247, 1.196, 10.902], [1.726, 1.472, 7.07], [9.323, 8.572, 11.688], [1.452, 6.807, 10.796], [8.939, 3.014, 6.05], [4.393, 4.19, 7.077], [9.164, 0.213, 7.527], [5.529, 4.785, 6.018], [5.377, 0.008, 10.679], [5.599, 0.946, 6.232], [9.341, 0.075, 5.909], [6.421, 8.197, 11.343], [7.541, 5.536, 7.588], [2.897, 3.779, 6.471], [3.369, 1.91, 12.581], [0.413, 10.182, 5.647], [8.28, 0.438, 8.847], [2.251, 6.798, 12.19], [4.138, 5.215, 8.31], [7.196, 8.347, 6.036], [2.193, 5.886, 9.739], [8.508, 6.336, 12.653], [0.215, 0.012, 9.923], [8.898, 9.778, 12.713], [1.456, 9.653, 9.485], [7.431, 10.412, 12.301], [1.435, 9.415, 7.887], [3.192, 10.084, 5.999], [8.231, 4.339, 5.346], [9.879, 0.552, 12.377], [5.116, 2.912, 7.773], [6.744, 0.899, 8.562], [8.305, 6.777, 9.871], [7.1, 5.345, 6.028], [7.702, 2.66, 7.074], [7.386, 6.855, 8.532], [2.745, 10.475, 10.036], [7.171, 6.848, 5.348], [2.858, 4.525, 9.281], [5.323, 7.3, 10.54], [0.65, 1.081, 15.398], [0.979, 2.223, 11.188], [4.204, 9.858, 9.79], [9.076, 7.022, 11.286], [6.77, 9.751, 11.003], [1.708, 10.411, 6.631], [7.702, 8.119, 7.565], [9.097, 1.572, 5.258], [3.276, 1.319, 14.105], [10.476, 6.232, 11.078], [4.488, 10.1, 8.228], [6.295, 1.896, 7.37], [1.305, 8.25, 10.186], [0.79, 5.869, 14.169], [5.653, 8.899, 6.054], [4.717, 10.113, 6.619], [10.487, 3.394, 6.561], [3.299, 3.54, 10.502], [2.135, 5.612, 13.286], [5.031, 6.032, 11.51], [4.553, 6.024, 22.742], [0.936, 6.009, 19.073], [10.007, 5.875, 17.165], [5.992, 9.527, 21.215], [10.008, 2.568, 17.552], [8.662, 8.409, 17.13], [9.29, 0.464, 17.937], [7.401, 0.89, 18.57], [2.214, 7.59, 18.523], [6.092, 4.099, 16.914], [3.485, 8.276, 16.981], [6.196, 5.975, 19.142], [2.111, 6.026, 22.69], [0.741, 2.526, 21.21], [9.804, 9.526, 22.742], [4.877, 0.777, 20.924], [3.415, 6.012, 18.486], [4.805, 2.499, 17.273], [8.581, 2.643, 18.942], [10.126, 7.776, 20.927], [4.328, 9.841, 15.998], [4.878, 7.775, 20.928], [6.492, 7.121, 16.851], [10.127, 4.277, 20.926], [10.369, 9.434, 17.156], [2.111, 2.526, 22.683], [6.55, 9.527, 19.008], [8.657, 4.274, 22.319], [5.994, 2.526, 21.22], [7.365, 4.291, 18.532], [9.804, 6.025, 22.741], [7.301, 7.632, 18.573], [6.143, 9.46, 15.562], [4.877, 4.274, 20.927], [2.153, 0.773, 20.728], [6.637, 1.452, 16.831], [0.742, 6.027, 21.216], [2.111, 9.529, 22.688], [3.405, 4.273, 22.316], [7.362, 2.528, 22.698], [7.405, 4.271, 20.735], [1.227, 1.194, 16.98], [2.305, 4.3, 18.534], [7.428, 7.998, 15.231], [7.405, 0.781, 20.735], [3.435, 3.966, 16.844], [7.404, 7.775, 20.734], [4.552, 9.525, 22.739], [3.405, 0.774, 22.313], [9.768, 1.893, 15.588], [5.991, 6.024, 21.217], [0.734, 4.263, 17.187], [3.406, 7.774, 22.317], [7.362, 9.529, 22.688], [3.976, 0.492, 17.628], [2.155, 4.277, 20.729], [0.756, 7.557, 17.091], [8.656, 7.775, 22.318], [9.805, 2.524, 22.739], [10.126, 0.775, 20.924], [5.988, 6.995, 14.197], [0.444, 9.984, 15.357], [4.552, 2.523, 22.742], [0.928, 2.517, 19.11], [1.249, 9.549, 18.856], [2.324, 0.974, 18.681], [7.362, 6.027, 22.69], [8.999, 6.385, 15.379], [8.684, 6.044, 18.609], [2.154, 7.775, 20.733], [0.742, 9.526, 21.214], [8.658, 0.775, 22.318], [4.371, 1.768, 15.253], [7.447, 2.942, 14.946], [5.274, 5.718, 13.238], [3.462, 2.606, 18.909], [1.972, 4.158, 12.623], [8.731, 4.101, 16.906], [9.536, 5.55, 13.891], [8.694, 9.172, 14.172], [1.729, 1.759, 14.45], [4.581, 5.948, 16.401], [6.083, 2.543, 19.078]]}, "structure_after_r2SCAN": {"cell_angstrom": [10.5, 10.5, 28.0], "elements": "Si O O O O O O O O O Si O Si O O Si Si Si O O O O Si O O O O O Si O O Si O O O Si Si O O O O O O O O Si O Si O O Si Si Si O Si Si Si Si O O Si O O Si O O O Si O O Si O O O Hf Hf Hf O O Hf Hf O O O O Hf O O O Hf O O Hf O O O Hf O O Hf Hf Hf O Hf O O O O Hf O Hf O O O Hf Hf O O O O Hf O Hf O Hf O O O O Hf O O O O O O O Hf O O O O Hf Hf O La Ge O O O Ge O O La O", "tags": "10111111100010110000100100100100111111000100100010111111100011001100011121121111111122221112121212122121122122222111212221212212122211211121122211111111111", "positions_angstrom": [[2.298, 2.91, 11.664], [1.604, 3.578, 8.668], [8.913, 1.573, 9.933], [8.91, 3.926, 13.817], [3.427, 5.684, 14.021], [7.844, 9.666, 9.774], [3.123, 10.196, 14.23], [5.728, 4.162, 13.597], [4.031, 8.29, 10.195], [5.848, 6.997, 9.031], [1.526, 3.075, 7.135], [8.261, 9.441, 5.404], [10.198, 1.177, 10.897], [1.726, 1.472, 7.07], [9.311, 8.554, 11.695], [1.404, 6.805, 10.777], [8.939, 3.014, 6.05], [4.393, 4.19, 7.077], [9.164, 0.213, 7.527], [5.529, 4.785, 6.018], [5.342, 0.007, 10.67], [5.599, 0.946, 6.232], [9.341, 0.075, 5.909], [6.375, 8.189, 11.326], [7.541, 5.536, 7.588], [2.897, 3.779, 6.471], [3.233, 1.916, 12.556], [0.413, 10.182, 5.647], [8.28, 0.438, 8.847], [2.158, 6.831, 12.194], [4.138, 5.215, 8.31], [7.196, 8.347, 6.036], [2.181, 5.893, 9.736], [8.412, 6.324, 12.586], [0.171, 0.003, 9.905], [8.844, 9.75, 12.707], [1.423, 9.651, 9.483], [7.4, 10.405, 12.26], [1.435, 9.415, 7.887], [3.192, 10.084, 5.999], [8.231, 4.339, 5.346], [9.844, 0.517, 12.369], [5.116, 2.912, 7.773], [6.744, 0.899, 8.562], [8.311, 6.795, 9.845], [7.1, 5.345, 6.028], [7.702, 2.66, 7.074], [7.386, 6.855, 8.532], [2.709, 10.477, 10.03], [7.171, 6.848, 5.348], [2.852, 4.535, 9.279], [5.274, 7.303, 10.516], [0.389, 1.129, 15.304], [0.91, 2.222, 11.138], [4.17, 9.86, 9.78], [9.054, 7.012, 11.266], [6.734, 9.74, 10.969], [1.708, 10.411, 6.631], [7.702, 8.119, 7.565], [9.097, 1.572, 5.258], [3.022, 1.31, 14.052], [10.439, 6.201, 11.051], [4.488, 10.1, 8.228], [6.295, 1.896, 7.37], [1.245, 8.24, 10.156], [0.628, 5.858, 14.12], [5.653, 8.899, 6.054], [4.717, 10.113, 6.619], [10.487, 3.394, 6.561], [3.272, 3.541, 10.5], [1.977, 5.613, 13.248], [4.911, 6.027, 11.443], [4.186, 6.064, 22.643], [0.577, 6.063, 18.976], [9.702, 5.915, 17.15], [5.625, 9.567, 21.116], [9.686, 2.596, 17.461], [8.373, 8.42, 17.082], [8.968, 0.495, 17.82], [7.089, 0.92, 18.479], [1.891, 7.647, 18.427], [5.778, 4.116, 16.817], [3.223, 8.325, 16.933], [5.835, 6.016, 19.029], [1.744, 6.066, 22.592], [0.374, 2.566, 21.111], [9.437, 9.566, 22.643], [4.51, 0.817, 20.825], [3.053, 6.048, 18.412], [4.474, 2.541, 17.207], [8.254, 2.669, 18.854], [9.759, 7.816, 20.828], [4.078, 9.888, 15.946], [4.511, 7.815, 20.83], [6.26, 7.095, 16.74], [9.76, 4.317, 20.827], [10.062, 9.466, 17.037], [1.744, 2.566, 22.584], [6.212, 9.558, 18.906], [8.29, 4.314, 22.22], [5.628, 2.566, 21.121], [7.037, 4.33, 18.443], [9.437, 6.065, 22.643], [6.978, 7.662, 18.482], [5.867, 9.417, 15.458], [4.51, 4.315, 20.829], [1.786, 0.814, 20.629], [6.316, 1.454, 16.748], [0.376, 6.067, 21.117], [1.744, 9.57, 22.59], [3.038, 4.313, 22.217], [6.995, 2.568, 22.599], [7.038, 4.311, 20.636], [0.943, 1.277, 16.883], [1.97, 4.33, 18.444], [7.19, 7.987, 15.144], [7.038, 0.821, 20.636], [3.117, 4.006, 16.772], [7.037, 7.816, 20.635], [4.185, 9.565, 22.64], [3.038, 0.814, 22.215], [9.486, 1.908, 15.492], [5.624, 6.064, 21.119], [0.408, 4.301, 17.106], [3.039, 7.814, 22.218], [6.995, 9.569, 22.59], [3.666, 0.523, 17.585], [1.788, 4.317, 20.63], [0.461, 7.6, 16.99], [8.29, 7.815, 22.219], [9.438, 2.564, 22.64], [9.759, 0.815, 20.825], [5.835, 6.93, 14.098], [0.221, 10.031, 15.27], [4.186, 2.563, 22.643], [0.586, 2.548, 19.018], [0.9, 9.596, 18.748], [2.002, 1.01, 18.595], [6.995, 6.067, 22.592], [8.794, 6.412, 15.312], [8.345, 6.071, 18.567], [1.788, 7.815, 20.634], [0.375, 9.566, 21.115], [8.291, 0.815, 22.219], [4.077, 1.756, 15.229], [7.18, 2.96, 14.875], [5.088, 5.669, 13.162], [3.123, 2.647, 18.836], [1.824, 4.183, 12.538], [8.414, 4.146, 16.843], [9.376, 5.546, 13.863], [8.538, 9.15, 14.154], [1.481, 1.79, 14.354], [4.291, 6.003, 16.378], [5.749, 2.574, 18.982]]}, "run_times": ["melt and quench of 2 cells with the learned potential PET-MAD, 64 runs (155 atoms): 2,180 to 5,433 s each on 4 vCPUs (AMD EPYC, Intel Xeon).", "r²SCAN relaxation, 128 runs (155 atoms): 104 to 811 s each on 16 vCPUs (AMD EPYC, Intel Xeon).", "HSE06 single point, 4 runs (155 atoms): 494 to 588 s each on 16 vCPUs (AMD EPYC)."]}